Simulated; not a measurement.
{"formula": "Na3Li3Sc2F12", "space_group": "Ia-3d", "property": "band gap under pressure", "method": {"name": "r²SCAN, from cells of slightly less and more volume with the shape and atoms relaxed, at 0 K", "program": "dft", "known_error": "In our tests of r²SCAN on nine mostly stiff crystals without moments, the gap's dE/d ln V was on average 1.0 eV from the measured one and its dE/dP 7 meV per GPa, though a soft crystal's error per GPa can be many times that."}, "notes": ["The remaining notes are on the crystal's structure and ground state.", "The gap of a halide in r²SCAN is typically 25 to 35% too narrow, by our tests."], "caution": "Some of these results are doubtful; see the notes after them.", "values": {"gap_slope_with_pressure_meV_per_GPa": 30.8, "gap_slope_with_log_volume_eV": -1.39, "least_direct_gap_slope_with_log_volume_eV": null, "hydrostatic_bulk_modulus_GPa": 45.1}, "structure": {"cell": {"a": 12.483}, "sites": [["Na", "24c", 0.125, 0, 0.25], ["Li", "24d", 0.375, 0, 0.25], ["Sc", "16a", 0, 0, 0], ["F", "96h", 0.0304, 0.0525, 0.6496]], "relaxed_in": "r²SCAN", "starting_structure": "a measured one from the Crystallography Open Database"}, "ground_state": {"method": "r²SCAN", "program": "dft", "energy_above_hull_meV_per_atom": 0, "band_gap_eV": 7.8, "magnetic_order": "none"}, "notes_on_the_results": {"notes": ["With 2% less and more volume (steps of 0.02 in ln V), and the shape and atoms relaxed, the pressure changes by +0.95 and −0.85 GPa, which is a bulk modulus of 45.1 GPa.", "The r²SCAN gap changes by +27 meV when squeezed and by −28 meV when stretched, so dE/d ln V is −1.39 eV and dE/dP is 30.8 meV per GPa.", "The least direct gap changes by +11 meV when squeezed and by −25 meV when stretched. Those make no single slope. The squeezed side alone gives a dE/d ln V of −0.56 eV and the stretched side −1.26, and neither counts as a result."]}, "run_times": {"this_property": ["r²SCAN relaxation in a fixed cell, 3 runs (80 atoms, 4×4×4 k-mesh): from 28 s (4 steps) to 68 s (1 step) on 16 vCPUs, summing to 2.1 min.", "r²SCAN single point with band energies, 6 runs (80 atoms, 3×3×3 k-mesh, bands at 17 k-points): 13 to 35 s each on 16 vCPUs, summing to 2.3 min.", "Together these used 70 vCPU-minutes."]}}